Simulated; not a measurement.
{"formula": "ZnSiSb2", "space_group": "I-42d", "property": "point defect", "of": {"defect": "interstitial Sb"}, "method": {"name": "HSE06 supercell at one k-point, with the atoms held where r²SCAN+rVV10 left them after a search in PBEsol, and corrected for its size", "program": "VASP 6.6.1, with our DFT code for the band gap and the permittivities, and pydefect 0.10.1 for the correction"}, "notes": ["Charges from +1 to −3 were calculated, in a supercell of 48 atoms whose images lie 11.2 Å apart. There, at one mean-value k-point, away from Γ, VASP relaxed 17 defect structures with PBEsol, and then, with r²SCAN+rVV10, the best at each charge that the defect held. A relaxation stops, often at its first step in the second functional, once it is predicted to gain under 4 meV more in the first or 8 meV in the second, and that gain is counted. One that runs out of steps may have up to 50 meV left. The size correction (after Kumagai and Oba) uses a static permittivity of 14.8 to 15.1 by axis.", "Each charge's spin was chosen at a k-point that splits degenerate levels, and in PBEsol unless another came close there, so a higher one may be the true one. Only its likeliest places were calculated, so a lower one may have been missed. Only the nearest neighbours are listed, so longer bonds may be left out.", "The remaining notes are on the crystal's structure and ground state.", "Without spin–orbit coupling, a narrow gap in r²SCAN+rVV10 of a compound of Sb, Te, Hg or Tl can be too wide as well as too narrow.", "With spin–orbit coupling a gap in r²SCAN+rVV10 is usually too narrow, so it needn't be nearer the real one than the gap without."], "caution": "Some of these results are doubtful; see the notes after them.", "values": {"host_band_gap_eV": 1.18, "stable_charges": [1, 0, -1], "transition_levels": [{"charges": "+1/0", "above_valence_band_eV": 0.35, "below_conduction_band_eV": 0.83}, {"charges": "0/-1", "above_valence_band_eV": 0.56, "below_conduction_band_eV": 0.62}]}, "structure": {"cell": {"a": 6.038, "c": 11.898}, "sites": [["Zn", "4a", 0, 0, 0], ["Si", "4b", 0, 0, 0.5], ["Sb", "8d", 0.2541, 0.25, 0.125]], "relaxed_in": "r²SCAN+rVV10", "starting_structure": "a calculated one from the Alexandria database"}, "ground_state": {"method": "r²SCAN+rVV10", "program": "our DFT code", "energy_above_hull_meV_per_atom": 40, "magnetic_order": "none"}, "notes_on_the_results": {"notes": ["VASP then ran HSE06 on five of the defect's structures and on the perfect cell, with the atoms held. Those are the states that were stable in r²SCAN or might become so, and the hybrid hasn't tested any other charge. The valence-band top is the perfect cell's highest level, moved by r²SCAN's step from its k-point to the true top, and the gap of 1.2 eV is HSE06's by our DFT code. These values leave out spin–orbit coupling, which narrows the ground state's gap by 0.19 eV.", "As the Fermi level rises through the gap, the defect's charge goes from +1 to 0, then −1. (+1/0) lies 0.35 eV above the valence-band top and 0.83 eV below the conduction-band bottom. (0/−1) lies 0.56 eV above the valence-band top and 0.62 eV below the conduction-band bottom.", "Counting from the valence-band top, the study from r²SCAN+rVV10's energies, in the same gap, has (+1/0) at 0.28 eV; (0/−1) at 0.54 eV.", "At a charge of −1, it has 1 Si at 2.52 Å, 1 Zn at 2.55 Å and 1 Sb at 2.72 Å, and one Sb atom has moved 1.5 Å away from it. At a charge of 0, with one unpaired electron and 56% of the atoms' spin on two Sb, it has 1 Si at 2.50 Å, 1 Sb at 2.75 Å and 2 Zn at 2.84 Å, and one Sb atom has moved 1.5 Å away from it. At a charge of +1, it has 1 Si at 2.54 Å, 1 Sb at 2.71 Å and 2 Zn at 2.83 to 2.87 Å, and one Sb atom has moved 1.5 Å away from it.", "The charge 0 is stable by only 0.11 eV, which is within this method's error, so it may not be stable at all."], "on_the_method": {"known_error": "This sort of defect wasn't checked systematically, but donors' levels deeper than 0.1 eV were 0.3 eV from measured ones on average, and anion vacancies' 0.5 eV."}}, "run_times": {"this_property": ["Our DFT code, r²SCAN single point, 2 runs (8 atoms): 7 s (75 k-points) and 12 s (200 k-points) on 4 vCPUs (AMD EPYC).", "Our DFT code, r²SCAN single point with band energies, 2 runs (8 atoms, 5×5×5 k-mesh): 12 s (bands at 24 k-points) and 17 s (bands at 70 k-points) on 4 vCPUs (AMD EPYC).", "Our DFT code, HSE06 single point with band energies (8 atoms, 75 k-points, bands at 5 k-points): 73 s on 16 vCPUs (Intel Xeon).", "Our DFT code, r²SCAN single point with band energies (8 atoms, 5×5×5 k-mesh, bands at 4 k-points): 13 s on 4 vCPUs (Intel Xeon).", "Our DFT code, r²SCAN DFPT Γ-point phonons, permittivity and Born charges with their ground state (8 atoms, 5×5×5 k-mesh, 9×9×9 k-mesh for the density and further k-points of its own for the field's response): 2.8 min on 16 vCPUs (Intel Xeon).", "pydefect, finite-size charge corrections, 23 runs: 1 to 3 s each on 4 vCPUs (AMD EPYC), summing to 55 s.", "Its runs, timed or not, include those on the perfect crystal, and the semilocal search for the defect's structures."]}}